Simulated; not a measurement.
{"formula": "ScRhPdZn", "space_group": "F-43m", "property": "orbital make-up of the electronic states", "method": {"name": "r²SCAN, with Löwdin's projections of the states", "program": "our DFT code", "known_error": "In our tests on 61 crystals, our DFT code and VASP agreed within 0.05 eV on a centre and 1 point on a share nine times in ten, but another choice of orbitals often changes a share by 10 to 60% of itself, and typically moves a centre by 0.1 eV, or by 0.3 for an early metal's d and 0.7 for a metal's p."}, "notes": ["Our DFT code projects the states on free atoms' orbitals, made orthogonal by Löwdin's method, and our own script averages over energy, so counts and shares are approximate.", "A shell's centre is the mean energy of the middle 80% of its filled states, over all its element's atoms, and its marks are the means around their 10% and 90% points. Its count includes its share of the bonds, so a formally empty shell has one too.", "In our tests against measurement (in arXiv:1505.05245 and arXiv:2007.11150), r²SCAN put the d states of Zn and Cd 1.6 to 3.2 eV too high.", "Energies are from the Fermi level, and states are counted down to −12 eV, or −17 for Sc 3d and Zn 3d. A shell may have gaps between its marks, so its centre is a mean and needn't be a level. Weight in a distant band can pull a mark far out, and the centre too.", "Densities of states are of both spins, and are converged to about 5%, except beside narrow peaks and in dips. Those at the Fermi level are averaged over about 0.1 eV, so beside a steep edge they take in its tail.", "The d shell of Sc is wide enough to take in part of the neighbours' states, so its weight in the filled states and at the Fermi level can be too high."], "caution": "Some of these results are doubtful; see the notes after them.", "values": {"filled_shells": {"Sc 3d": {"electrons_per_atom": 1.9, "centre_eV": -2.99, "lower_mark_eV": -5.6, "upper_mark_eV": -0.7}, "Rh 4d": {"electrons_per_atom": 8.6, "centre_eV": -2.7, "lower_mark_eV": -4.6, "upper_mark_eV": -1.7}, "Pd 4d": {"electrons_per_atom": 9.3, "centre_eV": -3.94, "lower_mark_eV": -5.3, "upper_mark_eV": -2.4}, "Zn 3d": {"electrons_per_atom": 10.0, "centre_eV": -7.42, "lower_mark_eV": -7.5, "upper_mark_eV": -7.0}}, "states_at_the_fermi_level_per_eV_per_atom": 0.45, "mean_states_per_eV_per_atom_in_ranges_from_the_fermi_level": {"−1.5 to 0 eV": 0.31, "−0.3 to 0 eV": 0.2, "0 to 0.3 eV": 0.7, "0 to 1.5 eV": 0.59}, "shares_at_the_fermi_level_percent": {"Sc 3d": 25, "Rh 4d": 18, "Pd 4d": 13, "the rest": 43}, "states_at_the_fermi_level_per_eV_per_atom_of_its_element": {"Sc 3d": 0.45, "Rh 4d": 0.32, "Pd 4d": 0.24, "Zn 3d": 0.007}}, "structure": {"cell": {"a": 6.234}, "sites": [["Sc", "4a", 0, 0, 0], ["Rh", "4c", 0.25, 0.25, 0.25], ["Pd", "4d", 0.75, 0.75, 0.75], ["Zn", "4b", 0.5, 0.5, 0.5]], "relaxed_in": "r²SCAN", "starting_structure": "a calculated one from the Open Quantum Materials Database"}, "ground_state": {"method": "r²SCAN", "program": "our DFT code", "energy_above_hull_meV_per_atom": 7, "magnetic_order": "none"}, "notes_on_the_results": {"notes": ["Within 1.5 eV of the Fermi level the density of states, per eV and atom and averaged over about 0.1 eV, is highest (0.75) at +0.10 eV. Within 1.5 eV of the Fermi level it is lowest (0.15) at −0.30 eV.", "The rest of the states lies in shells that aren't named, such as most elements' outer s, or in no orbital, as between the atoms. At the Fermi level it is so large that the named shells are a poor description. Most metals' empty p shells aren't projected on, so their neighbours' counts and shares take in part of that weight."]}, "run_times": {"this_property": ["Our DFT code, r²SCAN single point with density of states (4 atoms, 10×10×10 k-mesh, 18×18×18 k-mesh for the density of states): 19 s on 4 vCPUs (AMD EPYC)."]}}